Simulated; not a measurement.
{"subject": "Diffusion of one Mn adatom on Cu(110)", "series": ["Adatoms on Cu(110), in which the adatom changes", "Mn adatoms on metals' fcc (110) faces, in which the substrate's metal changes"], "substrate": "The cell has Cu₈₄ and one adatom, in 10.07 × 10.68 Å at 90°, and is 23.1 Å high. It was cut from the fcc crystal (a = 3.561 Å in r²SCAN+rVV10), with close-packed rows along x, and its lowest 36 atoms are held. The clean slab was relaxed in each semilocal method, also from one random shake, which found nothing lower by over 0.02 eV. No other reconstruction was tried, whatever the real face does.", "method": {"r²SCAN+rVV10": "Plane-wave PAW in the DFT code, with a cutoff of 510 eV (the middle of a smooth one), 3 × 3 k-points centred on Γ, Gaussian smearing of 0.15 eV extrapolated to zero, and a dipole correction. Spin is collinear, with a free moment. Each site and saddle is converged to 0.03 eV/Å on DFT's own forces, and each saddle's DFT curvature along its path is negative or nearly zero, unless a doubt says otherwise. Forces had an SCF tolerance of 1e-6 eV an atom, which is looser than the default. Each energy had the default, and the program's search for lower electronic states.", "PBEsol": "Converged in the same way at its own lattice constant (+0.1%), with a cutoff of 420 eV. Its points began at r²SCAN+rVV10's, and it had no search of its own for other sites or paths.", "RPBE": "Converged in the same way at its own lattice constant (+3.2%), with a cutoff of 420 eV. Its points began at r²SCAN+rVV10's, and it had no search of its own for other sites or paths.", "search": "The learned potential PET-OMat-S v1.0.0, corrected to this case's 21 r²SCAN+rVV10 points, proposed the structures. From 7 unlike places it found 1 site and traced 2 paths between sites, and 2 exchanges with one surface atom, of which DFT followed the lowest if it came within about 0.6 eV of the hops. Every energy here is DFT's, but which sites a saddle joins, and the stability of each point in other directions, rest on that corrected potential.", "left_out": "The energies have no zero-point or thermal part, and no spin–orbit coupling. The cell is neutral, and the surface has no defects but those named."}, "known_errors": ["Against 87 measured barriers on flat faces, mostly of metals, r²SCAN+rVV10's median error is 26% (0.08 eV), more often too high than too low, which misses our mark of 20%. Between cases that share an adatom or a substrate and differ by over 0.1 eV, it has the right order in 169 of 186 pairs, with a mean error of 47% of the mean difference. The measurements have errors too, and those of different laboratories sometimes differ severalfold. On the 67 that all three have, the median errors are 25% in r²SCAN+rVV10, 26% in PBEsol and 19% in RPBE.", "Against 26 measured adsorption energies of metal atoms, nearly all on metals, r²SCAN+rVV10's median error is 26% (0.53 eV; always guessing the measured median gives 15%), and it binds too strongly in 21. That misses our mark of 10%.", "A harder search from other starts, begun on another potential, was made for 24 random cases of this sort. It changed none of 31 barriers by over 0.03 eV, and 2 more had a value in only one of the searches. Rearranged structures are only met by chance, and it met one over 0.1 eV below the usual search's lowest in 1 of those cases. In one its lowest site was 1.6 eV (20%) higher.", "In 15 random cases on flat metals, two more layers with a finer k-mesh and more vacuum changed barriers by a mean of 0.01 eV (2% of their mean size) and at most 0.03 eV, and adsorption energies by a mean of 0.04 eV (1% or less of their mean size) and at most 0.14 eV. In 1 case the larger cell gave no barrier. In one more the two cells' lowest sites were unlike structures, 2.8 eV apart.", "In 11 random cases on flat metals, a wider cell changed barriers by a mean of 0.01 eV (3% of their mean size) and at most 0.07 eV, and adsorption energies by a mean of 0.04 eV (1% of their mean size) and at most 0.11 eV. In one more the two cells' lowest sites were unlike structures, 1.1 eV apart."], "meanings": "An adsorption energy is from the clean slab and the free atom, and is negative where the atom binds. A barrier for hopping is the highest saddle on the lowest route that was found from the adatom's lowest site to a copy of it, less that site's energy. A structure counts as rearranged, and not as a site, if an atom of the slab has left its place, or if the adatom lies over 2 Å below where it would touch the slab from above (by covalent radii). In an exchange the adatom takes a surface atom's place, and that atom becomes the adatom. Its barrier also counts from the lowest site.", "energies_eV": {"barrier for hopping, in the easiest direction": {"r²SCAN+rVV10": 0.14, "PBEsol": 0.165, "RPBE": 0.141}, "barrier for hopping, in any other direction": {"r²SCAN+rVV10": 1.063, "PBEsol": 1.24, "RPBE": 0.982}, "barrier for exchange with a surface atom": {"r²SCAN+rVV10": 0.248, "PBEsol": 0.244, "RPBE": 0.187}, "adsorption energy": {"r²SCAN+rVV10": -3.096, "PBEsol": -3.378, "RPBE": -2.437}}, "agreement_between_methods": ["The barrier for hopping spans 0.025 eV among these 3 methods, or 17% of their mean size.", "The adsorption energy spans 0.941 eV among these 3 methods, or 32% of their mean size.", "Of the easiest hop and exchange, the easiest hop is lower in r²SCAN+rVV10, PBEsol and RPBE.", "They agree on the sign of each energy that more than one of them gives."], "rates_per_second": {"about": "At 25, 100, 250 and 400 °C, for crossing one copy of that saddle from the site that its barrier counts from, by transition-state theory with no tunnelling or recrossing. Every method takes r²SCAN+rVV10's prefactors, which treat the adatom alone, on a held slab, as a quantum harmonic oscillator. The prefactors haven't been checked against measurements, and an error of 0.1 eV in a barrier changes a rate 49-fold at 25 °C and 5.6-fold at 400 °C.", "hopping, in the easiest direction": {"prefactor": "1.9e12, 1.9e12, 1.9e12, 1.9e12 (from vibrations of 2.3, 4.4 and 5.1 THz at the site, and 5.0 and 5.4 THz across the saddle)", "note": "The barrier is under 3 kT from 400 °C in r²SCAN+rVV10, PBEsol and RPBE. The motion is then no longer by separate hops, and the rate is only a scale.", "r²SCAN+rVV10": "8.3e9, 2.5e10, 8.7e10, 1.7e11", "PBEsol": "3.2e9, 1.1e10, 5.0e10, 1.1e11", "RPBE": "8.0e9, 2.4e10, 8.5e10, 1.7e11", "fastest_over_slowest": "2.6, 2.2, 1.7, 1.5"}, "hopping, in any other direction": {"prefactor": "3.8e12, 3.8e12, 3.8e12, 3.8e12 (from vibrations of 2.3, 4.4 and 5.1 THz at the site, and 2.8 and 5.1 THz across the saddle)", "r²SCAN+rVV10": "4.1e-6, 1.7e-2, 2.2e2, 4.1e4", "PBEsol": "4.2e-9, 6.8e-5, 4.3e0, 2.0e3", "RPBE": "9.6e-5, 2.1e-1, 1.3e3, 1.7e5", "fastest_over_slowest": "2.3e4, 3.1e3, 3.1e2, 85"}, "exchange with a surface atom": {"prefactor": "1.9e12, 1.9e12, 1.9e12, 1.9e12 (assumed to be that for hopping in the easiest direction, so these rates may be tenfold off or more)", "r²SCAN+rVV10": "1.2e8, 8.7e8, 7.9e9, 2.7e10", "PBEsol": "1.5e8, 9.8e8, 8.7e9, 2.9e10", "RPBE": "1.3e9, 5.8e9, 3.1e10, 7.7e10", "fastest_over_slowest": "11, 6.7, 3.9, 2.9"}}, "routes_in_r²SCAN+rVV10": {"barrier for hopping, in the easiest direction": "The route runs along the close-packed rows. On the corrected potential the route has 1 move, of 2.5 Å, and advances by (-2.5, 0.0) Å.", "barrier for hopping, in any other direction": "The route runs across the close-packed rows. On the corrected potential the route has 1 move, of 3.6 Å, and advances by (0.0, -3.6) Å.", "barrier for exchange with a surface atom": "On the corrected potential the Cu atom that is pushed out ends 4.5 Å from where the adatom was, across the close-packed rows."}, "sites_and_saddles_in_r²SCAN+rVV10": {"lowest site": {"place": "a hollow of the trough", "nearest_neighbours_A": "1 Cu at 2.49, 2 Cu at 2.55, 2 Cu at 2.57", "height_over_the_clean_slab's_outermost_atom_A": 1.29, "most_displaced_atom_of_the_slab": "Cu, by 0.07 Å", "adatom's_Bader_charge_e": 0.58, "adatom's_Hirshfeld_moment_muB": 4.69, "cell's_moment_muB": 4.91, "change_in_the_work_function_eV": -0.28, "atoms_around_the_adatom_A": "Mn 0.00 0.00 0.00; Cu 0.05 0.00 -2.49; Cu -1.21 -1.84 -1.27; Cu -1.21 1.84 -1.27; Cu 1.29 -1.82 -1.27; Cu 1.29 1.83 -1.27; Cu -2.46 0.00 -2.38; Cu 2.56 0.00 -2.39"}, "saddle of the hop in the easiest direction": {"energy_over_the_lowest_site_eV": 0.14, "place": "a long bridge, in the trough", "nearest_neighbours_A": "2 Cu at 2.38, 2 Cu at 2.65", "height_over_the_clean_slab's_outermost_atom_A": 1.25, "most_displaced_atom_of_the_slab": "Cu, by 0.23 Å", "adatom's_Bader_charge_e": 0.61, "adatom's_Hirshfeld_moment_muB": 4.68, "cell's_moment_muB": 4.86, "change_in_the_work_function_eV": -0.31, "adatom's_rough_share_of_the_motion_along_the_path": 0.9, "atoms_around_the_adatom_A": "Mn 0.00 0.00 0.00; Cu 0.01 2.01 -1.28; Cu 0.01 -2.01 -1.28; Cu -1.23 0.00 -2.34; Cu 1.25 0.00 -2.34; Cu -2.47 1.79 -1.22; Cu -2.47 -1.79 -1.22; Cu 2.48 1.79 -1.22; Cu 2.48 -1.79 -1.22; Cu 0.01 1.79 -3.71; Cu 0.01 -1.79 -3.71"}, "saddle of the hop in another direction": {"energy_over_the_lowest_site_eV": 1.063, "place": "a short bridge, on a row", "nearest_neighbours_A": "2 Cu at 2.43", "height_over_the_clean_slab's_outermost_atom_A": 2.04, "most_displaced_atom_of_the_slab": "Cu, by 0.04 Å", "adatom's_Bader_charge_e": 0.48, "adatom's_Hirshfeld_moment_muB": 5.15, "cell's_moment_muB": 5.52, "change_in_the_work_function_eV": -0.44, "adatom's_rough_share_of_the_motion_along_the_path": 0.97, "atoms_around_the_adatom_A": "Mn 0.00 0.00 0.00; Cu 1.29 0.00 -2.05; Cu -1.29 0.00 -2.05; Cu 0.00 1.78 -3.17; Cu 0.00 -1.78 -3.17; Cu 3.77 0.00 -2.02; Cu -3.77 0.00 -2.02; Cu 1.26 -3.56 -2.03; Cu 1.26 3.56 -2.03; Cu -1.26 -3.56 -2.03; Cu -1.26 3.56 -2.03"}, "saddle of the exchange": {"energy_over_the_lowest_site_eV": 0.248, "nearest_neighbours_A": "1 Cu at 2.40, 1 Cu at 2.45, 1 Cu at 2.53, 1 Cu at 2.61", "height_over_the_clean_slab's_outermost_atom_A": 1.08, "most_displaced_atom_of_the_slab": "Cu, by 0.82 Å", "adatom's_Bader_charge_e": 0.61, "adatom's_Hirshfeld_moment_muB": 4.59, "cell's_moment_muB": 4.74, "change_in_the_work_function_eV": -0.22, "adatom's_rough_share_of_the_motion_along_the_path": 0.26, "atoms_around_the_adatom_A": "Mn 0.00 0.00 0.00; Cu -0.15 -2.27 -0.74; Cu -0.14 2.18 -1.10; Cu 1.12 0.27 -2.25; Cu -1.38 0.26 -2.20; Cu 2.25 -1.53 -1.04; Cu -2.54 -1.54 -1.04; Cu 2.34 2.02 -1.05; Cu -2.63 2.04 -1.06; Cu -0.14 -1.54 -3.45; Cu -0.14 2.06 -3.54"}, "end of the exchange": {"nearest_neighbours_A": "1 Cu at 2.56, 4 Cu at 2.58, 1 Cu at 2.61, 2 Cu at 2.66", "height_over_the_clean_slab's_outermost_atom_A": 0.25, "most_displaced_atom_of_the_slab": "Cu, by 2.63 Å, with its neighbours 1 Cu at 2.34, 1 Cu at 2.38, 1 Cu at 2.41, 1 Cu at 2.51, 1 Mn at 2.58 Å", "place": "in the place of the atom that it pushed out", "adatom's_Bader_charge_e": 0.7, "adatom's_Hirshfeld_moment_muB": 4.38, "cell's_moment_muB": 4.64, "change_in_the_work_function_eV": -0.14, "atoms_around_the_adatom_A": "Mn 0.00 0.00 0.00; Cu 1.26 1.73 -1.40; Cu -1.28 1.74 -1.41; Cu -1.54 -1.87 0.88; Cu 2.57 -0.04 -0.27; Cu -2.57 0.01 -0.22; Cu 1.26 -1.82 -1.38; Cu -1.28 -1.83 -1.45; Cu -0.01 -0.04 -2.66; Cu -0.01 3.48 -0.25; Cu -0.04 -3.58 -0.20; Cu 2.51 -0.05 -2.69; Cu -2.53 -0.04 -2.69"}}, "clean_surface": {"work_function_eV": {"r²SCAN+rVV10": 4.44, "PBEsol": 4.48, "RPBE": 4.18}, "top_layer's_d_band_centre_from_the_Fermi_level_eV": {"r²SCAN+rVV10": {"Cu": -2.43}}}, "free_atom": {"moment_muB": {"r²SCAN+rVV10": 5.0, "PBEsol": 5.0, "RPBE": 5.0}}, "run_times": ["r²SCAN+rVV10 relaxation of a bulk metal in the DFT code (1 atoms): 8 s on 8 vCPUs (AMD EPYC).", "r²SCAN+rVV10 relaxation of a clean slab (84 atoms): 425 s on 16 vCPUs (AMD EPYC).", "search for sites and paths on the learned potential PET-OMat-S v1.0.0 (85 atoms): 100 s on 8 vCPUs (Intel Xeon).", "r²SCAN+rVV10 single points that steer the search in the DFT code, 5 runs (85 atoms): 222 to 466 s each on 16 vCPUs (AMD EPYC, Intel Xeon).", "search for sites and paths on the learned potential PET-OMat-S v1.0.0, corrected to the DFT points so far, 4 runs (85 atoms): 131 to 247 s each on 8 vCPUs (AMD EPYC).", "r²SCAN+rVV10 points that settle a minimum, and its search for lower states, in the DFT code, 2 runs (85 atoms): 674 to 1,311 s each on 16 vCPUs (Intel Xeon).", "r²SCAN+rVV10 points that settle a saddle, and its search for lower states, in the DFT code, 4 runs (85 atoms): 595 to 1,530 s each on 16 vCPUs (AMD EPYC, Intel Xeon).", "r²SCAN+rVV10 single point of a clean slab, with the search for lower states, in the DFT code (84 atoms): 486 s on 16 vCPUs (AMD EPYC).", "r²SCAN+rVV10 states of a free atom in the DFT code (1 atoms): 39 s on 8 vCPUs (AMD EPYC).", "r²SCAN+rVV10 single points for the adatom's vibrations in the DFT code, 3 runs (85 atoms): 972 to 1,124 s each on 16 vCPUs (AMD EPYC 9755, Intel Xeon 6975P-C).", "PBEsol relaxation of a bulk metal in the DFT code (1 atoms): 7 s on 8 vCPUs (AMD EPYC).", "PBEsol relaxation of a clean slab, 2 runs (84 atoms): 30 to 245 s each on 16 vCPUs (AMD EPYC).", "PBEsol single point of a clean slab, with the search for lower states, in the DFT code (84 atoms): 241 s on 16 vCPUs (AMD EPYC).", "PBEsol states of a free atom in the DFT code (1 atoms): 10 s on 8 vCPUs (AMD EPYC).", "PBEsol points that settle a minimum, and its search for lower states, in the DFT code (85 atoms): 462 s on 16 vCPUs (Intel Xeon).", "PBEsol points that settle a saddle, and its search for lower states, in the DFT code, 3 runs (85 atoms): 615 to 873 s each on 16 vCPUs (Intel Xeon).", "RPBE relaxation of a bulk metal in the DFT code (1 atoms): 6 s on 8 vCPUs (AMD EPYC).", "RPBE relaxation of a clean slab, 2 runs (84 atoms): 29 to 254 s each on 16 vCPUs (AMD EPYC).", "RPBE single point of a clean slab, with the search for lower states, in the DFT code (84 atoms): 245 s on 16 vCPUs (AMD EPYC).", "RPBE states of a free atom in the DFT code (1 atoms): 13 s on 8 vCPUs (AMD EPYC).", "RPBE points that settle a minimum, and its search for lower states, in the DFT code (85 atoms): 675 s on 16 vCPUs (Intel Xeon).", "RPBE points that settle a saddle, and its search for lower states, in the DFT code, 3 runs (85 atoms): 549 to 1,440 s each on 16 vCPUs (Intel Xeon)."]}